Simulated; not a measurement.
{"formula": "Fr2Pd3NpS6", "space_group": "Fmmm", "property": "relaxed structure and formation energy", "method": {"name": "r²SCAN+rVV10", "program": "dft", "known_error": "On compounds of Pa to Cm in our tests, with or without rVV10, it missed over 50 measured formation enthalpies by 0.07 to 0.08 eV per atom and 147 volumes by 2.2% on average."}, "notes": ["DFT took every step of the relaxation. No distortion of lower symmetry was looked for, except any that an order of spins or orbitals brings, so the crystal may be unstable against one.", "The values with spin–orbit coupling rest on a further run, with no atom moved and the spins started along c. All the others leave it out. With Pa to Cm we haven't tested the coupling's effect on the formation energy against measurement, and it can differ much between functionals and between programs.", "The hull is built from a list of measured and predicted phases of these elements, in the same method. Most of those were relaxed by a learned potential and then loosely by DFT, which in a few left the potential's cell as it was.", "A label such as Fr1 counts that element's sites, in the structure's order.", "Our list of phases has no other structure of this formula, so none was compared.", "Nearly all the compounds of Fr from which the hull is built are copies of like elements' compounds, so a missing competing phase is likelier than usual.", "A partly filled 5f shell has several states in r²SCAN, and a calculation can end in one that is up to 0.1 eV per atom above the lowest, with another gap and another ranking of the magnetic orders.", "The moments on neptunium are the spins alone, without the orbital moment, which opposes the spin and is usually as large or larger. The real moments on neptunium, and their order, may be quite different, or they may vanish.", "Francium and neptunium have no stable isotopes, so this crystal is radioactive.", "With spin–orbit coupling a gap in r²SCAN+rVV10 is usually too narrow, so it needn't be nearer the real one than the gap without.", "r²SCAN+rVV10 can choose the wrong magnetic order, or give one to a crystal that really has none."], "caution": "Some of these results are doubtful; see the notes after them.", "values": {"formation_energy_eV_per_atom": -1.131, "energy_above_hull_meV_per_atom": 0, "band_gap_eV": 0.97, "gap_is_direct": true, "least_direct_gap_eV": 0.97, "density_g_per_cm3": 6.2, "volume_Å3_per_atom": 26.65, "magnetic_order": "antiferromagnetic", "kind_of_order_is_decided_in_this_method": true, "net_moment_μB_per_formula_unit": 0.0, "formation_energy_with_spin_orbit_eV_per_atom": -1.13, "band_gap_with_spin_orbit_eV": 0.83, "dimensions_of_bonding": 3, "is_polar": false, "nearest_neighbours_Å": {"Pd–S": 2.35, "Np–S": 2.71, "Fr–S": 3.43}, "neighbours": {"Fr1": "8 S (4 at 3.43 and 4 at 3.45 Å)", "Fr2": "10 S (4 at 3.78, 2 at 3.79 and 4 at 3.89 Å)", "Pd1 and Pd2": "4 S at 2.35 to 2.37 Å, 2 Pd at 3.11 to 3.16 Å and 2 Np at 3.26 to 3.39 Å [PdS₄ square, angles 84 to 95°]", "Np": "6 S (4 at 2.71 and 2 at 2.74 Å) and 6 Pd (2 at 3.26, 2 at 3.31 and 2 at 3.39 Å) [NpS₆ trigonal prism]", "S1 and S2": "2 Pd at 2.35 to 2.37 Å (82 to 85° apart), 1 Np at 2.71 to 2.74 Å and 3 Fr at 3.43 to 3.89 Å"}, "lowest_mixture_of_other_formulas": [{"formula": "Fr2Pd3S4", "space_group": "Fmmm", "share_of_atoms": 0.75, "formation_energy_eV_per_atom": -0.868, "structure_is_by_analogy": true}, {"formula": "Np3S5", "space_group": "Pnma", "share_of_atoms": 0.167, "formation_energy_eV_per_atom": -2.07, "structure_is_from": "the Materials Project"}, {"formula": "NpS3", "space_group": "P2_1/m", "share_of_atoms": 0.083, "formation_energy_eV_per_atom": -1.421, "structure_is_by_analogy": true}], "energy_above_that_mixture_meV_per_atom": -17}, "structure": {"cell": {"a": 9.779, "b": 15.505, "c": 16.872}, "sites": [["Fr", "8f", 0.25, 0.25, 0.25], ["Fr", "8h", 0, 0.2049, 0], ["Pd", "8g", 0.3226, 0, 0], ["Pd", "16n", 0.1613, 0, 0.1591], ["Np", "8i", 0, 0, 0.3366], ["S", "16m", 0, 0.1009, 0.2035], ["S", "32p", 0.1935, 0.1047, 0.3995]], "relaxed_in": "r²SCAN+rVV10", "before_relaxation": {"source": "a guess, made by putting other elements into another crystal's structure, with its cell estimated from like compounds, by learned potentials and a fit to DFT's volumes", "space_group": "Fmmm", "cell": {"a": 9.948, "b": 15.762, "c": 17.22}, "sites": [["Fr", "8f", 0.25, 0.25, 0.25], ["Fr", "8h", 0, 0.19, 0], ["Pd", "8g", 0.3202, 0, 0], ["Pd", "16n", 0.1604, 0, 0.1581], ["Np", "8i", 0, 0, 0.3334], ["S", "16m", 0, 0.1011, 0.202], ["S", "32p", 0.1927, 0.1021, 0.3991]]}}, "notes_on_the_results": {"notes": ["Through its 4 S, each Pd shares edges with 2 Pd and 2 Np. Through its 6 S, Np shares edges with 6 Pd. That count leaves out Fr.", "The formation energy is relative to bcc Fr (a calculated form, as the solid has never been made), fcc Pd (ferromagnetic in r²SCAN+rVV10, unlike the real metal; the moments lower that metal by about 10 meV per Pd atom), α-Np and orthorhombic S₈.", "The band gap is direct, at a point near k = (0.37, 0, 1). The valence bands are as high at the zone-boundary point k = (0, 0, 1), to within 0.01 eV. The conduction bands are as low at the zone-boundary point k = (0, 1, 1), to within 0.01 eV. r²SCAN puts the filled 5f levels of neptunium too high and the empty ones too low, so the real gap may be much wider than r²SCAN's. Here k is in the reciprocal axes of the conventional cell.", "Its band edges weren't searched for again with spin–orbit coupling, so its gap with that may be too wide.", "A run with spin–orbit coupling can settle in several states, so it was started both afresh and from the saved density of a run without the coupling. The start from the density gives the values with the coupling, since it ended 177 meV per Np atom below the fresh start, which had a gap of 0.57 eV. These starts can't rule out a still lower state. Each run that read the density was on the DFT code, and its time includes a repeat of the run that saved it."]}, "run_times": {"relaxation_and_ground_state": ["r²SCAN+rVV10 single point, 16 runs (spin-polarised): from 43 s (24 atoms, 3×3×3 k-mesh, light settings) to 13 min (24 atoms, 4×4×4 k-mesh) on 16 vCPUs, summing to 47 min.", "r²SCAN+rVV10 single point (24 atoms, 3×3×3 k-mesh, light settings): 51 s on 4 vCPUs (AMD EPYC).", "r²SCAN+rVV10 relaxation (24 atoms, 32 k-points, spin-polarised, 9 steps): 8.6 min on 16 vCPUs (Intel Xeon).", "r²SCAN+rVV10 single point with band energies, 3 runs (24 atoms, spin-polarised): from 3.6 min (3×3×3 k-mesh, bands at 11 k-points) to 6.7 min (4×4×4 k-mesh, bands at 46 k-points) on 16 vCPUs (Intel Xeon), summing to 15 min.", "r²SCAN+rVV10+SOC single point with band energies, 2 runs (24 atoms, 3×3×3 k-mesh, bands at 11 k-points): 26 to 44 min each on 16 vCPUs (Intel Xeon).", "Together these used 37 vCPU-hours."]}}